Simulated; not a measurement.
{"property": "capture of carriers at a defect's level", "host": "wurtzite GaN", "formula": "GaN", "space_group": "P6_3mc", "defect": "N on a site of Ga", "symbol": "N_Ga", "level": "(-1/-2)", "series": ["Capture at the levels of N_Ga in wurtzite GaN", "Capture at the (-1/-2) level of N_Ga in wurtzite GaN, alone and with a neighbouring defect", "Capture at the (-1/-2) level of defects on a site of Ga in wurtzite GaN", "Capture at the (-1/-2) level of N on a cation's site, in several hosts"], "method": "Every value is calculated by DFT, and not measured, in our plane-wave PAW DFT code. Each is under its method's name: the screened hybrid HSE06; DD-r²SCAN, which is r²SCAN with a share of 1/ε∞ = 0.184 of unscreened exact exchange; the middle-range hybrid HISS; or plain r²SCAN, whose gap is too narrow. The cell has 156 sites, on r²SCAN's lattice, with one mean-value k-point and smooth cutoffs centred on 480 eV (HSE06 and HISS) and 510 eV (DD-r²SCAN and r²SCAN). Each charge's start came from a search of many sites, shapes and spins in r²SCAN and HSE06. HSE06 relaxed those starts. To find two states that a downhill path joins, one charge's structure is then given the other charge and relaxed. Each method relaxed both states at those spins, and followed each along the line through the minima, with closed shells kept unpolarised. Lower electronic states were searched for at both minima's structures, and not at the other points. The points take a looser SCF tolerance than the default, which moved a test's energy by under 0.2 meV. Where the carrier leaves its orbital on the defect, the difference of the two curves is extended as a straight line. Levels have Kumagai and Oba's correction (Phys. Rev. B 89, 195205), and count from that method's own band edges. The ions beyond the cell are added, as a second vibration that a point charge displaces, to the relaxation energies, Huang–Rhys factors, light, barriers and cross-sections. Cross-sections follow Alkauskas, Yan and Van de Walle (Phys. Rev. B 90, 075202), on each method's anharmonic curves. All take HSE06's electron–phonon coupling with the bands within 26 meV of the edge, uncorrected for the cell's charge, and a point charge's Sommerfeld factor at HSE06's harmonic mean mass. That analysis is by our own code. There is no spin–orbit coupling, dispersion term, vibrational entropy or narrowing of the gap by vibrations.", "lab_check": {"result": "This kind missed most of the marks that were set before it was compared with measurements. Only its levels passed. The figures are HSE06's, mostly for Si, Ge and GaN, and no gate oxide or silicon nitride was checked.", "levels": "Passed in HSE06 and DD-r²SCAN, and missed in the other two. 55 of 57 were found, and missed by 0.13 eV on average (10% of the gap), and by up to 0.67. DD-r²SCAN's missed by 0.13, HISS's by 0.18 and r²SCAN's by 0.28. Differences within a host missed by 0.14 eV, which is 90% of their mean size, though those over 0.2 eV had the right sign in 93% of pairs. The only three in oxides (Ga₂O₃ and ZnO) were all about 0.4 eV too shallow (34 to 71% of their depth). HSE06's gaps of GaN and AlN are 8% too narrow, and the other hybrids' 5 to 16% too wide. Oxides' gaps may be further off.", "relaxation_energies": "Missed. 20 were too large by 0.17 eV on average (53% of the measured mean), as an offset and not a factor, and the other hybrids' were larger still. In GaN about 0.07 eV of that comes from how the measured ones are defined. Changes within a host were good to 28%, and those over 0.1 eV had the right sign in 96% of pairs. Ten phonon energies were 37% too low, largely as they leave out the ions beyond the cell.", "light": "Missed. All 16 energies were too low, by 0.45 eV on average (17%; DD-r²SCAN's missed by 12% and HISS's by 11%) and by up to 1.3 in ZnO, though changes over 0.2 eV within a host all had the right sign. Ten widths in GaN were within 11% on average, but their order was unreliable.", "cross_sections": "Missed badly. 30 of 44 got a value. The 16 that release under three times their relaxation energy were off by a median factor of 10, and by up to 10⁵. The other 14 were off by a median factor of about 6,000, and by up to 10¹⁰ or more, nearly all too low, as were all 7 at attractive centres.", "barriers": "Missed. The cross-sections' own had a value for only 11, which missed by 0.02 eV on average, or as much as their size. Of the 16 classical barriers on the curves, 8 were under 0.1 eV, and the rest were 0.12 to 2.3 eV. So a high barrier or a small cross-section here doesn't show that the real capture is slow."}, "known_error": "A random sample, of 69 levels of 25 defects, was repeated in HSE06 in a cell about twice as large, at one k-point. In gaps over 2 eV the levels moved by 0.3% of the gap on average, the relaxation energies by 1.5% of their mean and the barriers by 5% of theirs. In narrower gaps those were 1.3%, 7% and 27%, the last mostly in a few cases. Cross-sections typically moved under twofold, but at worst by over 10⁵ (in Ge). By the later, fuller set of those repeats, about one in nine distances between the minima, and one in seven Huang–Rhys factors, moved by 10% or more. Searching 26 crossings in all coordinates changed their barriers by about 20% of their mean, and lowered 5 by over 0.1 eV. In a small cell, VASP's HSE06 repeated 172 sums of the two relaxation energies to 0.3% of their mean in the wider gaps, and to 0.5% in the narrower. In one more it ended in another electronic state, and was 55% higher. A barrier that rests on an extended curve is rough. Searching 47 defects again, with three times the random moves, found a state that was over 0.1 eV lower at 5 of their 154 stable charges (3%), all in oxides.", "definitions": "Q is the mass-weighted distance along the straight line from the higher charge's minimum (x = 0) to the lower's (x = 1). A charge's relaxation energy is its energy at the other's structure above its own minimum. Its phonon energy is from the cell's curvature along Q about that minimum, and its Huang–Rhys factor counts the phonons in its relaxation. A barrier on the curves is the least classical energy at which the two states meet, with the carrier at its band's edge. Tunnelling or a crossing off the line can make a real activation energy far lower, and a repulsive centre's field adds to it. Marcus's is (released − λ)²/4λ, for the mean relaxation energy λ, where the two are within twofold. A capture is inverted if it releases more than the final charge's relaxation energy. Light's energies are vertical ones, between the level and that band's edge. They're given where they lie in the gap and both charges keep the carrier on the defect, and don't show that it glows. A width is at half height, for a Gaussian. It takes one vibration along the line for all those in the cell, and so is narrower than they would give wherever soft and stiff ones both take part. A cross-section is for direct capture by many phonons alone, into one final structure, and is the coefficient over √(3kT/m), with the density-of-states mass. It leaves out capture through excited or hydrogen-like states, other vibrations, Auger capture and light, so a real one can be far larger. The carrier is taken to be in its band, though many oxides trap holes by themselves. A host's atom between the sites, with an empty site beside it, has sometimes just swung aside by about 1 Å, with its bonds whole. A small v is a vacancy.", "notes_with_values_in_HSE06_unless_they_name_another_method": ["Some of these results are doubtful; see the notes after them."], "band_gap_eV": {"HSE06": 3.21, "DD-r²SCAN": 3.69, "HISS": 4.06, "r²SCAN": 2.36}, "level_above_valence_band_eV": {"HSE06": 2.67, "DD-r²SCAN": 2.77, "HISS": 2.88, "r²SCAN": 2.19}, "distance_between_the_minima_u½Å": {"HSE06": 1.63, "DD-r²SCAN": 1.61, "HISS": 1.71, "r²SCAN": 1.44}, "longest_move_of_an_atom_Å": {"HSE06": 0.14, "DD-r²SCAN": 0.14, "HISS": 0.13, "r²SCAN": 0.15}, "part_of_each_relaxation_energy_from_ions_beyond_the_cell_eV": 0.14, "states": [{"charge": -1, "net_spin_μB": 1, "structure_in_HSE06": "One N lies 0.88 Å from a 4-fold site of N, with 1 N at 1.18 Å and 1 Ga at 2.07 Å. A 4-fold site of Ga is empty, 1.47 Å from the N. Of the host's other atoms, these have drawn apart: Ga–N from 1.95 to 2.73 Å.", "relaxation_energy_eV": {"HSE06": 0.8, "DD-r²SCAN": 0.8, "HISS": 0.99, "r²SCAN": 0.59}, "phonon_energy_meV": {"HSE06": 46, "DD-r²SCAN": 47, "HISS": 50, "r²SCAN": 44}, "Huang_Rhys_factor": {"HSE06": 16.0, "DD-r²SCAN": 15.0, "HISS": 19.0, "r²SCAN": 12.0}}, {"charge": -2, "net_spin_μB": 2, "structure_in_HSE06": "One N lies 0.81 Å from a 4-fold site of N, with 1 N at 1.26 Å and 1 Ga at 1.91 Å. A 4-fold site of Ga is empty, 1.56 Å from the N. Of the host's other atoms, these have drawn apart: Ga–N from 1.95 to 2.67 Å.", "relaxation_energy_eV": {"HSE06": 0.95, "DD-r²SCAN": 0.97, "HISS": 1.15, "r²SCAN": 0.72}, "phonon_energy_meV": {"HSE06": 52, "DD-r²SCAN": 53, "HISS": 56, "r²SCAN": 49}, "Huang_Rhys_factor": {"HSE06": 17.0, "DD-r²SCAN": 17.0, "HISS": 20.0, "r²SCAN": 13.0}}], "electron_capture": {"reaction": "N_Ga(-1) + e⁻ → N_Ga(-2)", "centre": "repulsive", "energy_released_eV": {"HSE06": 0.55, "DD-r²SCAN": 0.92, "HISS": 1.17, "r²SCAN": 0.18}, "barrier_on_the_curves_eV": {"HSE06": 0.04, "DD-r²SCAN": 0.0, "HISS": 0.0, "r²SCAN": 0.09}, "Marcus's_barrier_eV": {"HSE06": 0.03, "DD-r²SCAN": 0.0, "HISS": 0.0, "r²SCAN": 0.09}, "absorbed_light_that_frees_the_carrier_eV": {"HSE06": 1.34, "DD-r²SCAN": 1.72, "HISS": 2.16, "r²SCAN": 0.77}, "direct_multiphonon_cross_section_at_300_K_cm²": {"HSE06": 1e-18, "DD-r²SCAN": 4.3e-18, "HISS": 4.8e-18, "r²SCAN": 9.5e-20}, "its_range_among_the_hybrids_in_decades": 0.7, "in_HSE06": {"coupling_eV_per_u½Å": 0.0074, "coupling_taken_at": "N_Ga(-2)", "Sommerfeld_factor_at_300_K": 0.034, "coefficient_at_300_K_cm³_per_s": 2.7e-11, "cross_section_cm²": {"150 K": 3.4e-19, "450 K": 1.7e-18}, "its_activation_energy_near_300_K_eV": 0.04}}, "hole_capture": {"reaction": "N_Ga(-2) + h⁺ → N_Ga(-1)", "centre": "attractive", "energy_released_eV": {"HSE06": 2.67, "DD-r²SCAN": 2.77, "HISS": 2.88, "r²SCAN": 2.19}, "barrier_rests_on_an_extended_curve_in": "HSE06, DD-r²SCAN, HISS and r²SCAN", "Marcus's_barrier_eV": {"HSE06": 0.92, "DD-r²SCAN": 1.01, "HISS": 0.77, "r²SCAN": 0.9}, "emitted_light_eV": {"HSE06": 1.87, "DD-r²SCAN": 1.97, "HISS": 1.89, "r²SCAN": 1.6}, "its_width_at_0_K_eV": {"HSE06": 0.46, "DD-r²SCAN": 0.43, "HISS": 0.52, "r²SCAN": 0.39}, "absorbed_light_that_frees_the_carrier_eV": {"HISS": 4.04}, "doubts_on_the_cross_section": "In HSE06 the capture releases over three times its relaxation energy, where one vibration gives far too little, and other routes usually take over. An attractive centre often captures much faster through its hydrogen-like states.", "direct_multiphonon_cross_section_at_300_K_cm²": {"HSE06": 2.4e-23, "DD-r²SCAN": "under 1e-24", "HISS": 4.4e-22, "r²SCAN": 1e-23}, "in_HSE06": {"coupling_eV_per_u½Å": 0.027, "coupling_taken_at": "N_Ga(-1)", "Sommerfeld_factor_at_300_K": 23.0, "coefficient_at_300_K_cm³_per_s": 2.5e-16, "cross_section_cm²": {"150 K": 8.3e-24, "450 K": 1.8e-22}, "its_activation_energy_near_300_K_eV": 0.09}}, "agreement_between_methods": {"the_level_lies": {"in the gap's upper half": "HSE06, DD-r²SCAN, HISS and r²SCAN"}, "the_lower_barrier_on_the_curves_is": {"the electron's": "HSE06, DD-r²SCAN, HISS and r²SCAN"}, "the_electron's_capture_is": {"not inverted": "HSE06, DD-r²SCAN and r²SCAN", "inverted": "HISS"}, "the_hole's_capture_is": {"inverted": "HSE06, DD-r²SCAN, HISS and r²SCAN"}, "range_of_λ_among_the_hybrids_as_percent_of_its_mean": 21}, "atoms_in_HSE06": {"orbital_that_takes_the_carrier": "By Löwdin's projections at x = 0.5 and one k-point, which can make like atoms differ, it has 38% on N2 (mostly p) and 34% on N1 (mostly p), and 2% on the half of the atoms that is furthest from the defect.", "bonds_and_near_distances_that_change_most_Å_from_-1_to_-2": ["Ga1–N1 2.071 → 1.907", "Ga3–N2 2.054 → 1.919", "N2–Ga2 2.034 → 1.916", "N2–N1 1.179 → 1.260", "Ga1–N7 1.887 → 1.918", "Ga1–N6 1.881 → 1.911"], "columns": "atom | place at x = 0, in Å from the defect's middle | move to x = 1, in Å | moments at x = 0 and 1, in μB | Bader charges likewise", "nearest_atoms": ["N1 | -0.45 -0.57 -0.08 | -0.09 -0.04 -0.01 | 0.53 0.94 | -0.23 -0.47", "N2 | -1.22 0.01 -0.75 | -0.12 0.01 -0.08 | 0.17 0.54 | -0.57 -0.83", "Ga1 | -1.07 -2.52 0.24 | 0.01 0.10 -0.03 | 0.01 0.09 | 1.68 1.68", "N3 | 0.43 2.56 -0.62 | 0.02 0.03 0.01 | 0.00 0.01 | -1.65 -1.66", "N4 | 2.18 -0.45 -0.63 | 0.06 -0.02 -0.01 | 0.03 0.03 | -1.62 -1.65", "N5 | 0.43 0.56 2.22 | 0.01 0.01 0.09 | 0.03 0.03 | -1.63 -1.66", "Ga2 | -2.90 0.74 0.14 | 0.03 -0.03 -0.04 | 0.06 0.07 | 1.67 1.69", "Ga3 | -1.12 -0.27 -2.78 | -0.03 0.00 0.07 | 0.05 0.08 | 1.68 1.70", "N6 | 0.49 -3.19 -0.56 | 0.01 -0.02 0.00 | 0.01 0.02 | -1.67 -1.69", "N7 | -1.15 -2.25 2.11 | 0.00 -0.02 0.01 | 0.01 0.03 | -1.67 -1.69"]}, "curves_in_HSE06": {"columns": "x | Q in u½Å | the cell's energy in eV above its own minimum, of N_Ga(-1) | of N_Ga(-2). Brackets mark a point that the curve leaves out, as one charge's electrons are changing their state there or before it, and a dash one that wasn't obtained.", "points": ["-1.89 | -3.08 | 2.606 | –", "-1.40 | -2.28 | 1.407 | –", "-0.46 | -0.74 | 0.145 | 1.650", "0.00 | 0.00 | 0.000 | 0.807", "0.25 | 0.41 | 0.042 | 0.462", "0.50 | 0.81 | 0.166 | 0.209", "0.75 | 1.22 | 0.370 | 0.053", "1.00 | 1.63 | 0.653 | 0.000", "1.41 | 2.29 | (1.191) | 0.148", "1.82 | 2.96 | – | 0.612", "2.22 | 3.62 | – | 1.413", "2.63 | 4.29 | – | 2.615"]}, "host_crystal": {"primitive_cell_Å": ["3.1839 0.0000 0.0000", "-1.5920 2.7574 0.0000", "0.0000 0.0000 5.1846"], "supercell_matrix": [[3, -1, 1], [-2, -3, 2], [1, -2, -2]], "nearest_image_Å": 12.6, "means_over_directions_in_r²SCAN": {"optical_permittivity": 5.43, "static_permittivity": 9.95, "mean_longitudinal_optical_phonon_meV": 91}, "masses_of_one_band_and_valley_in_HSE06": {"electron": {"density_of_states": 0.2, "harmonic_mean": 0.2}, "hole": {"density_of_states": 1.4, "harmonic_mean": 0.51}}}, "notes_on_the_results": {"notes_with_values_in_HSE06_unless_they_name_another_method": ["In the search for starts N_Ga(-2) had another spin within 0.1 eV, so its spin is undecided."]}, "run_times": ["HSE06 relaxation and search for lower electronic states in our DFT code, 3 runs (156 atoms): 21 to 28 s each on one H200.", "HSE06 in our DFT code: both charges' relaxations, the points of both curves, and the searches for lower electronic states (156 atoms): 168 s on one H200.", "HSE06 relaxation of the perfect supercell, and band edges in the primitive cell, in our DFT code (156 atoms): 19 s on one H200.", "HSE06 electron–phonon couplings with the band edges in our DFT code (156 atoms): 134 s on one H200.", "DD-r²SCAN in our DFT code: both charges' relaxations, the points of both curves, and the searches for lower electronic states (156 atoms): 225 s on one H200.", "DD-r²SCAN relaxation of the perfect supercell, and band edges in the primitive cell, in our DFT code (156 atoms): 17 s on one H200.", "HISS in our DFT code: both charges' relaxations, the points of both curves, and the searches for lower electronic states (156 atoms): 207 s on one H200.", "HISS relaxation of the perfect supercell, and band edges in the primitive cell, in our DFT code (156 atoms): 28 s on one H200.", "r²SCAN in our DFT code: both charges' relaxations, the points of both curves, and the searches for lower electronic states (156 atoms): 1,447 s on 32 vCPUs (Intel Xeon).", "r²SCAN relaxation of the perfect supercell, and band edges in the primitive cell, in our DFT code (156 atoms): 12 s on one H200."]}